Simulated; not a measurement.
{"material": "amorphous SiO₂/largely crystalline HfO₂ with an oxide layer of 75% P and 25% Li", "family": "dipole layers between amorphous silica and largely crystalline hafnia", "design": {"dopant": "Li", "codopant": "P", "share": 75}, "added_cations_1e14_per_cm2": {"Li": 1.81, "P": 5.44}, "method": "Learned potentials made this structure. NEP89 quenched the two films, and PET-MAD relaxed them, and then, with every mass set to 25 u, melted the middle of the stack at 5000 K, held it at 3200 K for 4.5 ps, cooled it to 1400 K in 9 ps and then to 100 K, and relaxed it. r²SCAN at 500 eV (PAW, Γ point, dipole correction) then relaxed it for up to 12 steps, towards 0.12 eV/Å. Atoms tagged 0 stayed where the potentials put them, and those tagged 2 moved as one body. The undoped stacks' and crystalline oxides' values were calculated beforehand in the DFT code, with the same PAW files. A threshold shift is the vacuum step of a blank, which is the same stack with a layer of HfO₂, less this stack's. In trials with P alone, no chain of bonds joined the silica to the hafnia in 3 of 16 cells. The shift of such a cell is that of two separate faces with the oxide between them, and not of a bonded gate stack.", "check_against_measurements": "This method missed its check: for six elements, differences between mean shifts were 0.32 V off, where 0.25 was allowed and predicting no change gives 0.44. That supports a large change's direction, and not its size. The other quantities are unchecked. No measured shift was compared for Li. No measured shift was compared for P.", "limits": "There is no silicon channel, gate metal or fixed charge, and the layer was put at the interface by hand. The potentials have no explicit long-range electrostatics. PET-MAD's energies favour large dipoles more than r²SCAN's do, so it probably exaggerates differences between layers. The slab's free faces can set its gap. The melt's height is fixed by an assumed volume for each oxide, which the added thickness mostly repeats.", "note": "This is one small glass. Its step scatters from glass to glass by 0.6 to 1.2 V, depending on the layer, so only the mean of many is a prediction. A state's shares are as the DFT code divides it among the atoms, and another division would give other shares.", "zero_of_the_shifts": "The blank only adds HfO₂ to HfO₂, which should shift nothing, yet its vacuum step lies 0.26 ± 0.05 V from that of the stack with no layer, for an unknown cause. So the zero of these shifts is unsure by about that much, and those from the blank were mostly more negative than the measured ones.", "threshold_shift_of_all_cells_V": {"mean": -0.681, "standard_error": 0.123, "cells": 127, "mean_from_the_stack_with_no_layer": -0.417}, "r2SCAN": {"vacuum_step_hafnia_less_silica_eV": -1.8, "slab_gap_eV": 4.139, "highest_filled_state_shares": {"O": 0.95, "Si": 0.0, "Hf": 0.02, "P": 0.03, "Li": 0.0}, "lowest_empty_state_shares": {"O": 0.4, "Si": 0.0, "Hf": 0.6, "P": 0.0, "Li": 0.0}, "threshold_shift_V": 0.182, "largest_force_left_eV_per_angstrom": 0.069, "dopants": {"Li": {"effective_coordination_number": 3.77, "oxygen_bond_angstrom": 1.993, "share_of_its_oxygens_on_Si": 0.12, "share_of_its_oxygens_on_Hf": 0.5}, "P": {"effective_coordination_number": 3.86, "oxygen_bond_angstrom": 1.537, "share_of_its_oxygens_on_Si": 0.0, "share_of_its_oxygens_on_Hf": 0.83}}, "Si_O_Si_bridges": 48, "oxygens_on_one_Si": 0, "O_O_bonds": 0}, "structure_from_the_learned_potentials": {"cell_angstrom": [10.5, 10.5, 30.0], "elements": "O O O O O O Si Si O Si Si O Si Si O O O Si O O O O O Si O Si O O O O O O Si O O Si Si Si O Si O O O O Si O O O Si O O Si Si Si O Si O O O Si O Si O O O Si O O O Si O O O Hf O Hf O O Hf O O O O O Hf Hf O O O O O O Hf O Hf O O O O Hf O O O O O O Hf Hf Hf Hf O O Hf O O O Hf Hf O O O Hf O O O Hf Hf Hf O Hf O O O Hf Hf O O Hf O O O O O Hf P O O P Li O P O O P O O P Li O O O P O O O O O O", "tags": "010010110101110000001111100001100101110110010101000011100010001111111111211221122212122212112112111122211112121122222122212122222121121112112111111111111111111111111111", "positions_angstrom": [[6.141, 8.973, 7.527], [10.231, 3.761, 11.908], [9.391, 1.949, 9.287], [10.166, 5.298, 6.481], [0.876, 7.676, 10.073], [6.963, 2.756, 8.64], [8.33, 3.194, 9.387], [0.895, 9.998, 13.134], [1.742, 6.793, 5.709], [4.534, 8.763, 10.688], [8.683, 5.002, 7.087], [8.943, 0.369, 11.353], [8.682, 3.59, 12.308], [3.655, 9.894, 13.309], [5.403, 3.307, 6.682], [3.148, 7.397, 7.886], [1.824, 9.548, 8.21], [3.17, 6.574, 6.482], [3.683, 3.306, 8.66], [4.172, 9.455, 9.277], [5.971, 9.201, 11.33], [8.493, 2.224, 13.177], [9.202, 6.94, 11.473], [3.383, 3.547, 10.219], [4.498, 7.157, 10.458], [0.199, 6.823, 6.232], [8.494, 9.266, 6.803], [4.538, 7.1, 5.753], [6.724, 8.22, 5.232], [3.386, 2.097, 10.942], [2.118, 3.328, 12.837], [7.877, 6.436, 6.866], [0.592, 8.653, 8.797], [1.919, 4.223, 10.442], [10.077, 9.801, 9.281], [9.04, 0.418, 9.753], [0.299, 7.277, 11.543], [6.43, 9.035, 12.898], [7.638, 0.006, 9.042], [7.781, 6.385, 12.049], [5.07, 9.27, 13.821], [3.407, 5.007, 6.733], [8.854, 4.558, 8.661], [1.096, 5.983, 12.172], [5.357, 8.448, 6.17], [8.088, 5.001, 12.865], [4.016, 9.436, 6.512], [3.74, 1.075, 13.315], [8.147, 7.855, 6.021], [7.968, 3.675, 6.402], [6.979, 1.038, 6.694], [7.304, 10.127, 7.515], [2.621, 1.843, 12.349], [5.316, 5.783, 10.16], [7.444, 10.212, 13.351], [4.506, 4.257, 7.649], [0.11, 7.644, 7.634], [5.345, 5.358, 8.562], [7.096, 7.542, 12.998], [3.329, 9.028, 7.961], [9.567, 7.525, 5.254], [6.842, 2.643, 7.03], [7.893, 3.368, 10.913], [10.016, 0.089, 13.781], [3.456, 9.274, 11.803], [8.719, 0.629, 12.935], [4.517, 4.543, 10.852], [2.219, 9.64, 14.054], [6.788, 6.029, 10.798], [1.212, 4.372, 11.908], [0.49, 8.608, 12.435], [1.415, 0.758, 12.198], [10.333, 3.583, 24.766], [3.18, 9.325, 19.106], [10.172, 7.861, 20.676], [10.331, 10.273, 23.241], [5.081, 9.155, 22.953], [6.782, 5.441, 21.131], [5.287, 7.317, 20.815], [5.081, 6.433, 22.754], [5.082, 3.903, 22.944], [6.829, 3.584, 24.763], [3.526, 2.572, 21.206], [8.581, 9.158, 22.948], [5.127, 1.051, 20.644], [6.831, 5.022, 23.234], [10.334, 6.389, 24.706], [10.329, 1.14, 24.718], [6.516, 2.588, 20.645], [1.58, 9.153, 22.949], [10.219, 5.25, 21.054], [3.336, 7.698, 20.679], [1.58, 7.681, 24.338], [3.269, 10.479, 21.136], [6.621, 4.238, 19.386], [8.582, 3.908, 22.952], [8.489, 3.341, 19.401], [1.477, 8.241, 19.054], [8.062, 5.823, 18.904], [7.032, 9.536, 18.941], [5.089, 1.182, 22.757], [8.581, 6.435, 22.751], [3.328, 8.829, 24.768], [6.922, 0.127, 21.063], [1.156, 5.601, 18.967], [10.348, 9.879, 17.072], [8.051, 6.446, 16.984], [1.581, 2.434, 24.342], [8.607, 6.607, 20.685], [5.08, 7.682, 24.341], [0.048, 2.845, 17.451], [3.114, 5.052, 20.998], [10.333, 5.02, 23.235], [3.332, 6.386, 24.71], [1.586, 6.43, 22.752], [10.329, 8.83, 24.765], [3.331, 10.267, 23.24], [10.427, 9.505, 19.375], [6.83, 6.39, 24.709], [6.832, 8.831, 24.766], [8.582, 1.188, 22.757], [1.662, 1.402, 20.672], [1.583, 3.901, 22.948], [8.855, 8.363, 18.277], [3.332, 3.58, 24.765], [3.332, 5.019, 23.235], [8.58, 7.685, 24.336], [5.083, 2.436, 24.339], [3.334, 1.138, 24.709], [8.482, 1.694, 20.664], [1.577, 1.181, 22.76], [7.204, 8.063, 20.483], [6.033, 0.818, 18.416], [6.831, 10.273, 23.242], [10.496, 4.027, 19.214], [10.457, 0.028, 21.139], [4.531, 3.825, 19.292], [8.582, 2.435, 24.343], [4.08, 10.056, 17.325], [10.427, 2.497, 20.646], [6.836, 1.141, 24.717], [1.512, 0.221, 19.082], [9.668, 5.06, 17.096], [1.472, 6.742, 20.475], [5.095, 6.947, 17.695], [7.565, 5.22, 15.524], [5.367, 6.221, 19.112], [9.048, 9.151, 16.85], [4.768, 2.153, 14.833], [0.2, 3.85, 15.034], [4.6, 0.946, 17.691], [5.256, 6.017, 16.568], [4.526, 1.96, 16.634], [9.988, 3.734, 16.302], [5.158, 9.268, 19.824], [8.95, 7.954, 15.889], [7.12, 3.789, 15.919], [8.888, 1.322, 17.306], [8.695, 0.34, 19.189], [6.288, 3.124, 14.912], [6.412, 7.883, 17.646], [3.338, 3.745, 20.196], [2.023, 3.252, 19.521], [3.81, 7.69, 17.905], [3.805, 1.211, 19.026], [7.84, 10.077, 16.82], [8.534, 2.988, 16.074], [6.642, 3.854, 17.383]]}, "structure_after_r2SCAN": {"cell_angstrom": [10.5, 10.5, 30.0], "elements": "O O O O O O Si Si O Si Si O Si Si O O O Si O O O O O Si O Si O O O O O O Si O O Si Si Si O Si O O O O Si O O O Si O O Si Si Si O Si O O O Si O Si O O O Si O O O Si O O O Hf O Hf O O Hf O O O O O Hf Hf O O O O O O Hf O Hf O O O O Hf O O O O O O Hf Hf Hf Hf O O Hf O O O Hf Hf O O O Hf O O O Hf Hf Hf O Hf O O O Hf Hf O O Hf O O O O O Hf P O O P Li O P O O P O O P Li O O O P O O O O O O", "tags": "010010110101110000001111100001100101110110010101000011100010001111111111211221122212122212112112111122211112121122222122212122222121121112112111111111111111111111111111", "positions_angstrom": [[6.141, 8.973, 7.527], [10.201, 3.739, 11.946], [9.391, 1.949, 9.287], [10.166, 5.298, 6.481], [0.862, 7.669, 10.073], [6.963, 2.756, 8.64], [8.33, 3.194, 9.39], [0.846, 9.981, 13.109], [1.742, 6.793, 5.709], [4.517, 8.757, 10.684], [8.683, 5.002, 7.087], [8.913, 0.374, 11.35], [8.643, 3.591, 12.333], [3.607, 9.879, 13.291], [5.403, 3.307, 6.682], [3.148, 7.397, 7.886], [1.824, 9.548, 8.21], [3.17, 6.574, 6.482], [3.683, 3.306, 8.66], [4.172, 9.455, 9.277], [5.945, 9.213, 11.325], [8.416, 2.221, 13.191], [9.171, 6.918, 11.453], [3.36, 3.542, 10.213], [4.475, 7.153, 10.459], [0.199, 6.823, 6.232], [8.494, 9.266, 6.803], [4.538, 7.1, 5.753], [6.724, 8.22, 5.232], [3.353, 2.087, 10.927], [2.074, 3.29, 12.847], [7.877, 6.436, 6.866], [0.592, 8.653, 8.797], [1.884, 4.19, 10.445], [10.077, 9.801, 9.281], [9.038, 0.418, 9.751], [0.265, 7.259, 11.53], [6.396, 9.037, 12.888], [7.638, 0.006, 9.042], [7.749, 6.38, 12.041], [5.023, 9.252, 13.804], [3.407, 5.007, 6.733], [8.854, 4.558, 8.661], [1.064, 5.966, 12.161], [5.357, 8.448, 6.17], [8.04, 5.004, 12.873], [4.016, 9.436, 6.512], [3.649, 1.059, 13.308], [8.147, 7.855, 6.021], [7.968, 3.675, 6.402], [6.979, 1.038, 6.694], [7.304, 10.127, 7.515], [2.563, 1.808, 12.305], [5.291, 5.779, 10.16], [7.414, 10.203, 13.352], [4.506, 4.257, 7.649], [0.11, 7.644, 7.634], [5.345, 5.358, 8.562], [7.059, 7.542, 12.983], [3.329, 9.028, 7.961], [9.567, 7.525, 5.254], [6.842, 2.643, 7.03], [7.892, 3.376, 10.913], [9.986, 0.103, 13.758], [3.423, 9.268, 11.784], [8.676, 0.632, 12.927], [4.48, 4.545, 10.853], [2.169, 9.619, 14.03], [6.761, 6.024, 10.792], [1.176, 4.354, 11.906], [0.432, 8.585, 12.434], [1.364, 0.721, 12.138], [9.444, 3.96, 24.762], [2.281, 9.671, 19.09], [9.294, 8.218, 20.714], [9.442, 10.65, 23.237], [4.193, 9.532, 22.95], [5.912, 5.787, 21.122], [4.389, 7.733, 20.858], [4.192, 6.81, 22.751], [4.193, 4.28, 22.941], [5.94, 3.96, 24.76], [2.65, 2.96, 21.203], [7.692, 9.535, 22.944], [4.22, 1.429, 20.643], [5.942, 5.398, 23.231], [9.445, 6.766, 24.702], [9.44, 1.516, 24.714], [5.606, 2.964, 20.626], [0.691, 9.53, 22.945], [9.325, 5.626, 21.05], [2.438, 8.078, 20.654], [0.692, 8.058, 24.334], [2.362, 10.852, 21.141], [5.73, 4.6, 19.375], [7.693, 4.285, 22.948], [7.607, 3.773, 19.48], [0.59, 8.587, 19.054], [7.097, 6.205, 18.856], [6.168, 9.97, 19.028], [4.2, 1.559, 22.753], [7.692, 6.812, 22.748], [2.439, 9.206, 24.764], [6.044, 0.52, 21.049], [0.233, 5.979, 18.956], [9.427, 10.074, 17.074], [6.966, 6.537, 16.865], [0.692, 2.811, 24.339], [7.701, 6.982, 20.646], [4.192, 8.059, 24.337], [-0.752, 3.122, 17.519], [2.222, 5.428, 20.99], [9.444, 5.396, 23.231], [2.443, 6.763, 24.706], [0.697, 6.807, 22.748], [9.441, 9.207, 24.761], [2.442, 10.644, 23.236], [9.543, 9.846, 19.41], [5.942, 6.766, 24.705], [5.943, 9.208, 24.763], [7.693, 1.565, 22.753], [0.779, 1.764, 20.658], [0.694, 4.278, 22.944], [7.938, 8.745, 18.452], [2.444, 3.957, 24.761], [2.443, 5.396, 23.231], [7.692, 8.062, 24.333], [4.194, 2.812, 24.335], [2.445, 1.515, 24.706], [7.603, 2.097, 20.674], [0.688, 1.558, 22.756], [6.304, 8.447, 20.579], [5.112, 1.201, 18.431], [5.943, 10.65, 23.238], [9.606, 4.393, 19.217], [9.599, 0.392, 21.153], [3.632, 4.222, 19.267], [7.693, 2.812, 24.34], [3.17, 10.436, 17.336], [9.55, 2.862, 20.656], [5.947, 1.518, 24.713], [0.622, 0.568, 19.073], [8.709, 5.261, 17.114], [0.574, 7.098, 20.475], [4.313, 7.41, 17.772], [6.75, 5.283, 15.329], [4.466, 6.634, 19.156], [8.091, 9.371, 16.963], [3.937, 2.361, 14.894], [-0.536, 4.135, 15.118], [3.681, 1.326, 17.712], [4.8, 6.469, 16.685], [3.572, 2.359, 16.679], [9.191, 3.975, 16.342], [4.246, 9.661, 19.866], [7.926, 8.145, 16.049], [6.386, 3.877, 15.867], [8.347, 1.459, 17.232], [7.862, 0.774, 19.199], [5.573, 3.07, 14.957], [5.498, 8.42, 17.781], [2.449, 4.122, 20.186], [1.138, 3.635, 19.521], [2.941, 7.995, 17.787], [2.887, 1.591, 19.048], [6.958, 10.378, 16.887], [7.806, 3.126, 16.064], [5.922, 4.161, 17.328]]}, "run_times": ["melt and quench of 2 cells with the learned potential PET-MAD, 64 runs (168 atoms): 2,181 to 4,657 s each on 4 vCPUs (AMD EPYC, Intel Xeon).", "r²SCAN relaxation, 128 runs (168 atoms): 106 to 568 s each on 16 vCPUs (AMD EPYC, Intel Xeon).", "HSE06 single point, 4 runs (168 atoms): 390 to 736 s each on 16 vCPUs (AMD EPYC, Intel Xeon)."]}